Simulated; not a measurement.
{"material": "amorphous Ge₁₇As₈Se₄₅Te₃₀", "family": "infrared chalcogenide glasses", "design": {"base": "Se", "second": "Ge", "second_percent": 17, "third": "As", "third_percent": 8, "fourth": "Te", "fourth_percent": 30}, "nominal_atomic_percent": {"As": 8.0, "Ge": 17.0, "Se": 45.0, "Te": 30.0}, "method": "One cell of this glass, which learned potentials quenched from the melt and DFT then relaxed. One cell's values scatter about the glass's. The melts were cooled under a load, which was chosen to bring six trial glasses near their measured densities. So fast a quench leaves more disorder than a real glass has, and the composition may really crystallise or unmix. VASP then calculated the cells in r²SCAN+rVV10 at one k-point, without spin. A cell counts as relaxed if no force is over 0.15 eV/Å. A learned potential proposes how the ions follow a strain or a field, and directions in which it slides are pinned. That can leave one cell's modulus a fifth too high. The moduli are Voigt's averages, an upper bound. Neighbours are counted within 0.4 Å of the sum of their covalent radii but not across four-membered rings, and their means are over the atoms. The mean bond length averages each kind of bond's median. The formation energy is from the elements' crystals and molecules, whose runs had their own cutoff and k-meshes, with no correction. The electrons' responses are plain r²SCAN's. The spectrum is of independent electrons on a finer mesh, with the empty bands raised by HSE06's shift. Tauc's line is fitted where α is 100,000 to 400,000 per cm. The index is at 1550 nm, from that spectrum alone. The index leaves out the defects' absorption, below the Tauc gap or under 0.25 eV in r²SCAN. A nearly gapless cell's index can be a fifth from the others'.", "check_against_measurements": {"summary": "Against measurements on chalcogenide films and glasses, this method's mean error, and its root-mean-square error in a change, were: density 3% low and 4% (32 cases, and 1 with no value); Young's modulus 14% low and 20% (32 cases); index 7% high and 11% (18 cases); dielectric constant κ 4% high and 24% (8 cases, and 2 with no value); Tauc gap 22% low and 29% (27 cases). Over amorphous materials of all sorts, they were 1% high and 2% for 50 bond lengths, and 1% high and 13% for 53 coordination numbers. Between like materials the Tauc gap did no better than predicting no change. There were too few cases to judge dielectric constant κ. No formation energy or thermal conductivity was compared.", "properties": {"density": {"bar": "met", "least_change_taken_as_resolved": "10%"}, "Young's modulus": {"bar": "missed, with an error in a change of 20%, against a bar of 13% and 44% for predicting no change", "least_change_taken_as_resolved": "22%"}, "refractive index": {"bar": "missed, with an error in a change of 11%, against a bar of 3.5% and 22% for predicting no change", "least_change_taken_as_resolved": "13%"}, "mean bond length": {"bar": "missed, with an error in a change of 2.7% among films, against a bar of 2% and 22% for predicting no change", "least_change_taken_as_resolved": "4%"}, "mean coordination number": {"bar": "missed, with an error in a change of 13% (15% among films), against a bar of 10% and 69% for predicting no change", "least_change_taken_as_resolved": "17%"}}, "failed": {"Tauc gap, between like materials": "an error in a change of 29%, against a bar of 9% and 24% for predicting no change"}}, "atoms_in_the_cell": {"As": 8, "Ge": 17, "Se": 45, "Te": 30}, "density_g_per_cm3": 4.629, "youngs_modulus_gpa": 15.86, "mean_coordination": 2.44, "mean_bond_length_angstrom": 2.498, "formation_energy_ev_per_atom": -0.067, "static_dielectric_constant": 12.786, "refractive_index": 2.98, "tauc_gap_ev": 1.183, "bulk_modulus_gpa": 12.562, "shear_modulus_gpa": 6.149, "electronic_dielectric_constant": 8.469, "hse06_gap_between_levels_at_gamma_ev": 1.407, "failures": [], "structure_from_the_learned_potential": {"cubic_cell_side_angstrom": 14.907, "positions_angstrom": {"As": [[8.298, 7.188, 4.284], [8.074, 10.331, 11.334], [4.91, 2.8, 10.183], [12.61, 10.833, 7.54], [13.197, 0.809, 12.089], [3.253, 5.475, 11.601], [3.139, 8.612, 8.64], [1.42, 6.221, 7.599]], "Ge": [[2.442, 9.658, 5.703], [13.189, 12.942, 4.66], [1.53, 3.171, 6.155], [8.76, 1.105, 0.143], [7.544, 7.216, 7.621], [7.073, 5.874, 11.13], [9.917, 9.18, 7.452], [3.02, 4.103, 2.705], [1.089, 12.196, 3.555], [1.82, 7.654, 14.308], [9.68, 13.986, 12.007], [13.885, 9.639, 13.636], [2.568, 7.132, 2.822], [11.322, 10.926, 12.749], [5.366, 1.071, 1.768], [2.64, 13.816, 0.641], [8.089, 2.444, 11.766]], "Se": [[11.578, 9.469, 5.792], [12.347, 5.408, 3.085], [1.292, 11.924, 1.224], [12.444, 11.072, 14.838], [8.479, 5.386, 2.677], [0.894, 10.858, 12.906], [11.675, 12.838, 11.349], [0.711, 1.114, 6.994], [9.12, 10.583, 13.471], [11.413, 2.206, 7.736], [9.684, 1.68, 2.252], [4.358, 8.544, 6.542], [2.821, 3.136, 11.348], [5.436, 5.366, 12.739], [8.755, 3.203, 13.908], [9.772, 6.983, 8.385], [8.726, 7.158, 12.252], [14.189, 10.807, 4.265], [2.136, 8.929, 12.325], [3.159, 11.63, 4.626], [5.955, 1.389, 11.836], [10.223, 14.314, 14.284], [3.814, 1.265, 8.66], [3.362, 8.46, 1.02], [14.478, 7.848, 0.144], [1.348, 10.001, 7.781], [0.161, 14.309, 4.118], [3.958, 14.228, 2.575], [2.122, 5.372, 13.732], [2.392, 2.314, 4.111], [10.64, 10.82, 8.964], [8.251, 4.094, 10.081], [4.304, 5.813, 3.766], [3.049, 4.409, 7.512], [11.367, 13.293, 3.212], [12.472, 9.082, 11.798], [7.645, 9.477, 6.834], [1.102, 5.398, 2.105], [14.587, 0.21, 10.191], [12.426, 13.18, 6.89], [9.931, 1.171, 10.863], [6.657, 0.004, 0.06], [5.89, 6.863, 9.288], [7.064, 5.781, 5.794], [1.127, 8.176, 4.387]], "Te": [[12.756, 5.377, 9.701], [6.456, 8.602, 2.977], [10.755, 4.065, 4.481], [3.891, 13.725, 9.521], [7.613, 12.847, 3.064], [8.244, 14.799, 8.612], [12.243, 1.495, 1.81], [4.614, 10.637, 9.829], [12.525, 2.099, 5.413], [5.656, 9.691, 12.213], [8.889, 2.147, 7.03], [4.057, 3.002, 0.585], [8.382, 10.394, 2.16], [9.797, 6.853, 1.082], [14.462, 2.483, 8.864], [14.212, 14.115, 13.929], [14.399, 4.779, 6.327], [6.867, 1.831, 3.741], [12.226, 4.815, 12.335], [14.342, 3.083, 12.791], [7.503, 7.426, 14.539], [12.854, 3.976, 0.876], [5.351, 0.997, 5.936], [9.453, 13.279, 5.037], [4.046, 13.039, 13.534], [0.371, 6.508, 10.021], [2.232, 14.183, 11.688], [6.523, 13.543, 6.773], [7.427, 12.952, 11.167], [1.159, 1.016, 0.094]]}}, "structure_relaxed_by_dft": {"cubic_cell_side_angstrom": 14.897, "positions_angstrom": {"As": [[8.244, 6.921, 4.187], [7.979, 10.322, 11.277], [4.886, 2.858, 10.153], [12.665, 10.909, 8.004], [13.166, 0.789, 12.013], [3.265, 5.57, 11.573], [3.233, 8.594, 8.575], [1.584, 6.233, 7.541]], "Ge": [[2.561, 9.656, 5.623], [13.207, 12.912, 4.843], [1.501, 3.15, 6.13], [8.759, 1.088, 0.153], [7.622, 7.053, 7.577], [7.051, 5.919, 11.117], [10.056, 8.996, 7.6], [3.006, 4.044, 2.667], [1.101, 12.179, 3.602], [1.78, 7.706, 14.311], [9.646, 13.99, 11.964], [13.804, 9.649, 13.681], [2.588, 7.101, 2.802], [11.223, 10.922, 12.759], [5.338, 1.059, 1.679], [2.585, 13.841, 0.634], [8.001, 2.442, 11.784]], "Se": [[12.021, 9.269, 6.313], [12.266, 5.466, 3.027], [1.189, 11.979, 1.252], [12.324, 11.072, 14.868], [8.317, 5.179, 2.51], [0.792, 10.914, 12.943], [11.654, 12.822, 11.335], [0.581, 1.125, 7.018], [9.018, 10.535, 13.448], [11.405, 2.31, 7.748], [9.721, 1.695, 2.253], [4.477, 8.56, 6.471], [2.778, 3.235, 11.271], [5.423, 5.359, 12.721], [8.708, 3.198, 13.914], [9.787, 6.798, 8.516], [8.675, 7.207, 12.258], [14.224, 10.788, 4.386], [2.064, 9.012, 12.346], [3.246, 11.597, 4.5], [5.849, 1.402, 11.814], [10.268, 14.353, 14.218], [3.746, 1.317, 8.638], [3.346, 8.492, 1.027], [14.436, 7.861, 0.197], [1.488, 10.05, 7.699], [0.23, 14.268, 4.314], [3.957, 14.223, 2.547], [2.084, 5.434, 13.677], [2.277, 2.263, 4.05], [10.477, 10.749, 9.108], [8.183, 4.086, 10.092], [4.317, 5.746, 3.723], [3.118, 4.355, 7.402], [11.493, 13.353, 3.313], [12.397, 9.074, 11.833], [7.893, 9.237, 6.634], [1.113, 5.386, 2.064], [14.592, 0.183, 10.13], [12.382, 13.15, 7.057], [9.839, 1.189, 10.83], [6.656, 14.866, 14.894], [5.915, 6.883, 9.226], [7.066, 5.561, 5.826], [1.184, 8.145, 4.398]], "Te": [[12.856, 5.572, 9.653], [6.534, 8.509, 2.874], [10.76, 4.092, 4.494], [3.835, 13.818, 9.522], [7.897, 12.715, 2.742], [8.249, 14.824, 8.494], [12.266, 1.53, 1.872], [4.448, 10.663, 9.871], [12.639, 2.246, 5.463], [5.567, 9.682, 12.19], [8.91, 2.211, 6.991], [4.015, 2.968, 0.506], [8.732, 10.141, 2.426], [9.677, 6.733, 1.039], [14.435, 2.555, 8.943], [14.097, 14.119, 13.93], [14.41, 4.822, 6.422], [6.727, 1.96, 3.677], [12.265, 4.866, 12.244], [14.299, 3.068, 12.724], [7.392, 7.478, 14.544], [12.805, 4.006, 0.858], [5.308, 1.007, 5.844], [9.333, 13.451, 4.947], [3.969, 13.017, 13.532], [0.488, 6.664, 9.925], [2.141, 14.202, 11.677], [6.625, 13.557, 6.555], [7.385, 12.952, 11.141], [1.052, 1.015, 0.14]]}}, "run_times": ["melt and quench on a learned NEP in LAMMPS, and an anneal on PET-MAD-S 1.6, 6 runs (100 atoms): 1,258 to 1,373 s each on 4 vCPUs (AMD EPYC).", "r²SCAN+rVV10 relaxation in VASP, 6 runs (100 atoms): 435 to 1,335 s each on 16 vCPUs (AMD EPYC).", "r²SCAN response to a field in VASP, 4 runs (100 atoms): 1,829 to 3,331 s each on 16 vCPUs (AMD EPYC, Intel Xeon).", "r²SCAN+rVV10 force constants in VASP, 4 runs (100 atoms): 662 to 3,562 s each on 16 vCPUs (AMD EPYC, Intel Xeon).", "r²SCAN+rVV10 elastic constants in VASP, 6 runs (100 atoms): 1,247 to 1,731 s each on 16 vCPUs (AMD EPYC).", "HSE06 levels in VASP, 4 runs (100 atoms): 233 to 570 s each on 16 vCPUs (AMD EPYC).", "r²SCAN optical spectrum in VASP, 4 runs (100 atoms): 514 to 1,939 s each on 16 vCPUs (AMD EPYC, Intel Xeon)."]}